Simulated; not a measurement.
{"film": "amorphous Ga–Zn oxide (Ga:Zn = 1:2)", "defect": "an oxygen vacancy", "method": "Plane-wave PAW DFT in VASP 6.6.1, with the potentials In_d, Ga_d_GW, Zn, O and H, at 450 eV, in a periodic amorphous cell of about 72 metal atoms, made self-consistent at the one k-point (¼, ¼, ¼). Each run begins with a rough one in PBEsol, which in a charged cell gives a BRMIX warning, as it starts from neutral atoms. Every run is a single point at a structure that r²SCAN relaxed in our DFT code, in a cell that a learned potential had quenched. A defect's structure is a minimum from a search about one site. It needn't be the lowest there, nor its charge the stable one. The cell has one defect for about 100 O, and a uniform background cancels any charge. Its O are matched to the perfect film's by the least movement, which also names any vacant site, and a distance from the defect is from the nearest of that site and its H. r²SCAN and LAK are meta-GGAs, and HSE06 is a screened hybrid. A shift is a core electron's binding energy, as XPS sees it, less its element's mean in the perfect cell. An initial-state shift has no hole, and is that of the depth of r²SCAN's 1s level, for the metals too. A shift with the hole comes from the cost in total energy of taking an electron from one atom's O 1s, In 3d, Ga 2p or Zn 2p shell and out of the cell, while the valence electrons relax, without spin, and the atoms and the other core electrons are held. That cost less the 1s level's depth is set against its mean over eight O, or two atoms of that metal, drawn at random from the perfect cell, and the difference is added to the initial-state shift. A defect's cell is aligned with the perfect one on the levels of the half of the atoms that lie furthest from the defect. The atoms described are any hydroxyl's O, the nearest metal to any H on metal and, where electrons are trapped, the nearby metal or pair of metals whose spheres gain most s electrons in r²SCAN. Beside an H, those must also match the metals that hold the electrons in our DFT code. If that leaves no O or no metal, the most changed one is added, which is that within 4 Å whose 1s level the defect moves most, up or down. In, Ga and Zn count as bonded to O within 2.65, 2.35 and 2.5 Å, and to H within 2.45, 2.2 and 2.25, and H to O within 1.3.", "film's_making": "The film is modelled by 7 cubic, periodic and stoichiometric cells of 156 atoms, with no surface and no hydrogen of their own. A learned potential cooled each from a melt, at 30 K/ps from 1,900 to 700 K, at no pressure. Most compositions were cooled more slowly, but those like this one then tend to crystallise. 1 more of this film's cells was dropped for beginning to crystallise. r²SCAN relaxed the cells to zero pressure, though a cube keeps a shear stress of about 1 GPa, and aged them: it put a vacancy (neutral, and +2) or a proton at each O, or a hydride beside each metal atom, relaxed, undid that and relaxed again, and kept any form that was over 0.04 eV lower with no O–O or metal–metal bond. A wider search can still find lower ones. A sputtered or ALD film isn't made so, and its structure may differ.", "known_errors": "An initial-state shift can have the wrong sign beside a defect: in our first 450 or so defects, r²SCAN's hole added 0.4 to 1.0 eV at a hydroxyl, and took 0.3 to 1.0 eV from a metal with trapped electrons, 0.2 ± 0.1 from a hydride's metal and 0.1 ± 0.2 from an O beside a vacancy. Beside a charged defect that was alone, with no free carriers, the shifts would be roughly 0.2 eV higher for each positive charge and lower for each negative one, which can be 100% of them, and that isn't added. The few drawn atoms leave the zero of the shifts with a hole unsure by about 0.04 eV, or 8% of a shift of 0.5 eV. In five defects' cells, a cutoff of 600 eV or four k-points moved r²SCAN's shifts by at most 0.01 eV, or 2% of their mean size. Between gases, such shifts were within about 5% of those of PySCF with all electrons, though each metal had only two or three gases. No larger cell was tried, and no second code has repeated a film.", "lab_check": "Against hydroxyls' measured O 1s shifts in eight crystalline hydroxides and oxyhydroxides, r²SCAN's were 14% (0.16 eV) off on average, mostly too small, which passes our bar of 25%. LAK's and HSE06's were 12% off. In amorphous InGaZnO₄, ZnGa₂O₄ and ZnAl₂O₄, seven separations of O 1s from a metal's line, less the same in that metal's own oxide, were 92% (0.23 eV) off in r²SCAN, which misses that bar, though the sources themselves scatter by 0.1 to 0.3 eV. The shifts of metal–metal bonds in GaSe and InSe had the right sign and were 33% too small, but are too few for a test. No shift at a vacancy or a hydride was checked.", "series": "XPS shifts: oxygen vacancies in amorphous Ga–Zn oxide (Ga:Zn = 1:2)", "cell": {"name": "cell 6, site 147", "atoms_with_no_defect": "Ga24 Zn48 O84", "side_Å": 12.54, "film's_density_g/cm³": 5.14}, "charge": "+2", "metals_about_the_vacant_site_in_the_perfect_film": "GaZn2", "atoms_within_4_Å_of_the_defect_or_described_below,_by_their_numbers_in_this_cell,_xyz_in_Å": "the vacant site: 0.00 0.00 0.00; O 92: 1.22 -0.73 0.52; Zn 32: 0.05 0.32 1.82; Ga 21: 0.37 -1.73 -0.73; O 152: -1.46 -1.28 -0.40; Zn 35: -2.07 0.46 -0.48; O 135: -1.79 1.09 1.29; O 125: 0.92 -1.28 -2.52; Ga 4: 2.99 -0.02 0.83; O 114: 0.31 2.20 2.41; O 94: 2.77 1.75 0.28; O 84: -2.33 1.82 -1.70; O 128: -0.17 3.44 0.08; Zn 57: -0.58 2.62 -2.16; Zn 55: 1.49 2.95 1.03; O 110: -0.34 -0.75 3.42; Ga 7: -1.34 2.93 1.46; Ga 16: -2.34 -2.61 0.59; Zn 48: 1.15 0.51 -3.35; O 142: -0.05 -3.41 -1.39; O 102: 1.39 2.43 -2.45; O 96: 2.74 -0.13 2.63; Zn 26: -0.70 -2.37 -2.98; O 108: -0.94 -3.46 1.45; O 151: 3.13 0.45 -2.29; Ga 5: 2.94 2.12 -1.51; Zn 34: -3.32 0.18 2.19", "about_this_form": ["The film doesn't go back once this defect is undone, so its changes include a lasting rearrangement."], "atoms": [{"line": "O 1s of atom 152", "is": "the most changed O within 4 Å", "neighbours_(and_how_many_O_each_metal_has)": "Zn at 1.85 Å (3 O), Ga at 1.87 Å (4 O), Ga at 1.91 Å (4 O)", "from_the_defect_Å": 1.99, "in_the_perfect_film": "Ga at 1.83 Å (5 O), Zn at 1.88 Å (4 O), Zn at 1.94 Å (4 O)", "moved_from_there_Å": 1.51, "initial-state_shift_in_r²SCAN_eV": 0.49, "of_which_the_change_from_the_perfect_film_eV": 1.06, "shift_with_the_hole_eV": {"r²SCAN": 0.6, "LAK": 0.63, "HSE06": 0.63}}, {"line": "Zn 2p of atom 35", "is": "the most changed metal within 4 Å", "neighbours": "O at 1.85, 1.85 and 1.91 Å; nearest metal Zn at 2.96 Å", "from_the_defect_Å": 2.18, "in_the_perfect_film": "O at 1.88, 1.93, 1.96 and 1.97 Å; nearest metal Zn at 2.82 Å", "moved_from_there_Å": 0.21, "initial-state_shift_in_r²SCAN_eV": 1.17, "of_which_the_change_from_the_perfect_film_eV": 1.46, "shift_with_the_hole_eV": {"r²SCAN": 0.95, "LAK": 0.93, "HSE06": 1.0}}], "other_atoms_within_4_Å": {"columns": "the atom (and its neighbours), its distance from the defect in Å, its initial-state shift in r²SCAN, and the change in that from the perfect film, in eV", "rows": ["O 92 (Ga2Zn, was Ga3) 1.51 0.55 -0.12", "Zn 32 (4 O) 1.84 0.42 0.25", "Ga 21 (4 O) 1.92 0.44 0.30", "O 135 (GaZn3) 2.46 0.32 0.63", "O 125 (GaZn3) 2.97 0.29 -0.10", "Ga 4 (4 O) 3.10 0.29 -0.17", "O 114 (GaZn3) 3.28 -0.03 -0.03", "O 94 (Ga2Zn) 3.29 0.17 -0.13", "O 84 (GaZn3) 3.41 0.70 0.34", "O 128 (GaZn3) 3.44 -0.15 -0.08", "Zn 57 (5 O) 3.45 0.07 0.09", "Zn 55 (4 O) 3.46 -0.17 -0.15", "O 110 (GaZn3) 3.52 0.39 -0.10", "Ga 7 (5 O) 3.54 0.07 0.09", "Ga 16 (4 O, was 5 O) 3.56 0.30 0.25", "Zn 48 (5 O) 3.58 -0.22 -0.10", "O 142 (GaZn2, was Ga2Zn2) 3.68 -0.31 -0.36", "O 102 (GaZn3) 3.72 -0.10 -0.10", "O 96 (GaZn2) 3.81 -0.10 -0.20", "Zn 26 (4 O) 3.87 0.14 0.06", "O 108 (Ga2Zn) 3.87 0.09 0.19", "O 151 (Ga2Zn2) 3.91 -0.31 0.03", "Ga 5 (4 O) 3.93 -0.32 -0.09", "Zn 34 (4 O) 3.98 0.04 0.37"]}, "initial-state_shifts_in_r²SCAN_of_the_cell's_83_O": {"mean_change_from_the_perfect_film_of_the_14_within_4_Å_eV": 0.07, "greatest_eV": {"here": 0.96, "at_the_same_sites_in_the_perfect_film": 0.89}, "number_over_+0.8_eV": {"here": 3, "at_the_same_sites_in_the_perfect_film": 1}}, "rough_addition_to_the_shifts_beside_the_defect_if_it_were_alone,_with_no_background_or_free_carriers,_as_a_point_charge_in_the_film's_calculated_static_permittivity_eV": 0.5, "mean_seconds_for_one_hole_on_16_vCPUs,_with_the_last_two_starting_from_r²SCAN's_orbitals": {"the start in PBEsol": 240, "r²SCAN": 291, "LAK": 350, "HSE06": 2340}, "run_times": ["r²SCAN ground state, with core levels and field gradients, in VASP, 2 runs (155 to 156 atoms): 426 to 522 s each on 16 vCPUs (AMD EPYC, Intel Xeon).", "single points with a core hole in r²SCAN, then LAK, then HSE06, in VASP, 2 runs (155 atoms): 2,864 to 3,581 s each on 16 vCPUs (AMD EPYC, Intel Xeon).", "LAK ground state, with core levels and field gradients, in VASP (155 atoms): 454 s on 16 vCPUs (Intel Xeon).", "HSE06 ground state, with core levels and field gradients, in VASP (155 atoms): 3,276 s on 16 vCPUs (AMD EPYC)."]}